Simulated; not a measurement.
{"formula": "In", "space_group": "I4/mmm", "property": "relaxed structure and ground state", "method": {"name": "PBEsol", "program": "dft", "in_general": "The crystal is relaxed with density functional theory in a plane-wave PAW code, using PBEsol, a GGA functional, with spin. DFT starts from a learned potential's guess (PET-MAD or PET-OMat) where that lies near the starting structure, and from the starting structure too where the guess goes far. A few collinear magnetic orders are tried wherever a moment survives, and the relaxation keeps the starting symmetry unless such an order lowers it. All this is at 0 K, for perfectly ordered crystals, without zero-point energy, spin–orbit coupling, a Hubbard U or long-range dispersion forces."}, "structure": {"cell": {"a": 3.179, "c": 5.061}, "sites": [["In", "2a", 0, 0, 0]], "relaxed_in": "PBEsol", "starting_structure": "a measured one from the Crystallography Open Database", "before_relaxation": {"space_group": "I4/mmm", "cell": {"a": 3.251, "c": 4.947}, "sites": [["In", "2a", 0, 0, 0]]}}, "values": {"volume_Å3_per_atom": 25.58, "density_g_per_cm3": 7.45, "formation_energy_eV_per_atom": 0.0, "band_gap_eV": 0.0, "magnetic_order": "none"}, "measured": ["Measured at an unlisted temperature: a = 3.251 Å and c = 4.947 Å (Moshopoulou et al., Acta Crystallographica B, 2006; COD 2100456). The relaxed volume is 2.2% smaller."], "notes_on_the_results": {"notes": ["Relaxed In: space group I4/mmm, 1 atom in the primitive cell, 25.58 Å³ per atom, 7.45 g/cm³", "Neighbours: In has 12 In (4 at 3.18 and 8 at 3.38 Å) [cuboctahedron].", "Formation energy: 0.000 eV per atom, from tetragonal In (space group I4/mmm).", "Magnetism: no moments survive from a start with parallel spins.", "Band gap (PBEsol): none, so it is a metal. The density of states at the Fermi level, averaged over about 0.1 eV, is 0.42 per eV per atom."]}, "run_times": {"this_calculation": ["PBEsol single point (1 atom, 7×7×7 k-mesh, spin-polarised): 2 s on 4 vCPUs (Intel Xeon).", "PBEsol relaxation, 3 runs (1 atom): from 9 s (3,456 k-points, 2 steps) to 95 s (8,192 k-points, 15 steps) on 4 vCPUs (Intel Xeon), summing to 2.1 min.", "PBEsol single point with band energies (1 atom, 12×12×12 k-mesh, bands at 657 k-points): 8 s on 4 vCPUs (Intel Xeon).", "Together these used 9.3 vCPU-minutes."]}}